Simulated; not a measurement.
{"material": "amorphous SiO₂/largely crystalline HfO₂ with an oxide layer of 75% Al and 25% Ge", "family": "dipole layers between amorphous silica and largely crystalline hafnia", "design": {"dopant": "Ge", "codopant": "Al", "share": 75}, "added_cations_1e14_per_cm2": {"Al": 5.44, "Ge": 1.81}, "method": "Learned potentials made this structure. NEP89 quenched the two films, and PET-MAD relaxed them, and then, with every mass set to 25 u, melted the middle of the stack at 5000 K, held it at 3200 K for 4.5 ps, cooled it to 1400 K in 9 ps and then to 100 K, and relaxed it. r²SCAN at 500 eV (PAW, Γ point, dipole correction) then relaxed it for up to 12 steps, towards 0.12 eV/Å. Atoms tagged 0 stayed where the potentials put them, and those tagged 2 moved as one body. The undoped stacks' and crystalline oxides' values were calculated beforehand in the DFT code, with the same PAW files. A threshold shift is the vacuum step of a blank, which is the same stack with a layer of HfO₂, less this stack's.", "check_against_measurements": "This method missed its check: for six elements, differences between mean shifts were 0.32 V off, where 0.25 was allowed and predicting no change gives 0.44. That supports a large change's direction, and not its size. The other quantities are unchecked. Measured with Al alone, in other stacks: +40 mV for each 10¹⁴/cm² (Suarez-Segovia et al., IEEE Electron Device Letters), and +0.12 V for 0.56 nm of its oxide (Zheng et al., IEEE Transactions on Electron Devices, 2022). No measured shift was compared for Ge.", "limits": "There is no silicon channel, gate metal or fixed charge, and the layer was put at the interface by hand. The potentials have no explicit long-range electrostatics. PET-MAD's energies favour large dipoles more than r²SCAN's do, so it probably exaggerates differences between layers. The slab's free faces can set its gap. The melt's height is fixed by an assumed volume for each oxide, which the added thickness mostly repeats.", "note": "This is one small glass. Its step scatters from glass to glass by 0.6 to 1.2 V, depending on the layer, so only the mean of many is a prediction. A state's shares are as the DFT code divides it among the atoms, and another division would give other shares.", "zero_of_the_shifts": "The blank only adds HfO₂ to HfO₂, which should shift nothing, yet its vacuum step lies 0.26 ± 0.05 V from that of the stack with no layer, for an unknown cause. So the zero of these shifts is unsure by about that much, and those from the blank were mostly more negative than the measured ones.", "threshold_shift_of_all_cells_V": {"mean": 0.224, "standard_error": 0.083, "cells": 125, "mean_from_the_stack_with_no_layer": 0.476}, "r2SCAN": {"vacuum_step_hafnia_less_silica_eV": -2.252, "slab_gap_eV": 3.782, "highest_filled_state_shares": {"Si": 0.03, "O": 0.95, "Hf": 0.01, "Ge": 0.0, "Al": 0.01}, "lowest_empty_state_shares": {"Si": 0.0, "O": 0.41, "Hf": 0.57, "Ge": 0.02, "Al": 0.0}, "threshold_shift_V": 0.834, "largest_force_left_eV_per_angstrom": 0.068, "dopants": {"Al": {"effective_coordination_number": 4.03, "oxygen_bond_angstrom": 1.79, "share_of_its_oxygens_on_Si": 0.37, "share_of_its_oxygens_on_Hf": 0.53}, "Ge": {"effective_coordination_number": 4.92, "oxygen_bond_angstrom": 1.869, "share_of_its_oxygens_on_Si": 0.09, "share_of_its_oxygens_on_Hf": 0.82}}, "Si_O_Si_bridges": 42, "oxygens_on_one_Si": 12, "O_O_bonds": 0}, "structure_from_the_learned_potentials": {"cell_angstrom": [10.5, 10.5, 29.0], "elements": "Si O O Si Si Si Si O O Si Si O Si O O O O O O Si O O Si O O O O Si O Si O Si O O O O O O Si O O O Si O Si O Si Si O Si O Si Si O O Si O O O O O O O Si O Si O O O O O O O O O Hf Hf Hf O O O Hf O Hf O Hf O Hf Hf Hf O O O Hf O O Hf Hf O O Hf Hf O O O Hf O O Hf O O Hf O O O O O Hf Hf O O Hf O O Hf O O Hf Hf O O O O O O O O O O O Hf O O O O O Ge Al O O O O Al O O O Al O O Al O Al Al Ge O", "tags": "000110000011010101110110011001011111011101001111100011011110010010101010121212222212222122112112112121211122111211212122112212222111211211211122111111111111111111111", "positions_angstrom": [[0.76, 0.581, 6.072], [4.452, 4.374, 8.238], [8.65, 3.185, 6.961], [3.661, 4.613, 14.745], [10.115, 4.947, 10.605], [4.683, 7.5, 6.772], [5.706, 1.906, 6.165], [0.191, 9.733, 6.779], [2.17, 0.05, 5.42], [8.631, 1.666, 6.372], [6.389, 7.582, 10.794], [4.799, 7.501, 10.549], [9.533, 9.768, 7.922], [4.101, 6.193, 14.783], [4.379, 6.017, 6.159], [0.93, 4.225, 11.247], [1.183, 1.844, 6.998], [0.99, 0.588, 10.972], [8.919, 4.876, 11.719], [5.472, 2.714, 11.468], [5.341, 3.475, 5.9], [5.984, 10.202, 9.221], [7.397, 5.069, 12.222], [3.704, 10.429, 7.675], [3.813, 7.754, 8.127], [3.314, 10.433, 12.355], [0.023, 6.501, 10.39], [9.352, 4.511, 7.565], [2.787, 3.875, 6.261], [1.628, 3.529, 12.563], [4.206, 8.718, 5.781], [3.826, 0.052, 16.002], [10.45, 9.722, 9.199], [6.488, 3.96, 11.542], [10.15, 3.556, 17.939], [10.363, 1.789, 15.995], [7.197, 1.58, 5.622], [6.79, 9.087, 11.3], [3.39, 4.146, 9.425], [6.864, 6.577, 11.971], [8.646, 0.603, 7.615], [4.269, 3.363, 10.541], [1.56, 3.396, 7.209], [2.054, 3.38, 8.754], [3.45, 7.24, 9.694], [2.77, 4.38, 13.385], [0.844, 7.545, 11.345], [2.587, 0.844, 11.238], [2.198, 7.968, 10.48], [7.62, 7.162, 7.92], [9.89, 1.242, 5.379], [4.726, 0.668, 8.705], [6.978, 0.019, 10.511], [8.413, 2.881, 14.973], [8.622, 8.436, 7.917], [10.187, 10.162, 10.706], [7.154, 7.006, 9.466], [3.635, 0.923, 9.935], [5.033, 2.133, 12.886], [9.582, 4.357, 9.161], [0.354, 4.46, 6.93], [10.37, 8.84, 11.614], [4.675, 0.869, 5.445], [4.265, 4.461, 6.614], [8.63, 0.231, 10.665], [3.661, 10.243, 6.05], [3.013, 5.672, 9.822], [8.454, 5.859, 7.336], [1.013, 6.933, 12.843], [5.608, 1.663, 7.782], [6.374, 1.482, 10.868], [6.298, 7.531, 7.033], [2.452, 5.074, 19.283], [6.507, 1.615, 23.619], [4.118, 0.531, 17.584], [5.069, 1.614, 22.093], [5.868, 1.644, 18.202], [10.325, 5.109, 22.089], [6.182, 10.363, 21.806], [8.952, 5.108, 23.557], [3.656, 6.869, 21.614], [10.319, 1.613, 22.09], [1.392, 10.12, 17.915], [5.067, 8.615, 22.099], [3.654, 10.367, 21.61], [7.655, 10.362, 23.191], [8.914, 3.354, 21.606], [3.645, 6.735, 19.398], [7.657, 6.862, 23.191], [7.658, 3.359, 23.189], [8.846, 7.008, 14.666], [5.21, 6.69, 17.976], [3.696, 8.619, 23.571], [0.574, 1.56, 17.999], [0.104, 4.956, 15.639], [8.908, 6.864, 21.606], [3.168, 10.333, 19.442], [8.782, 10.222, 19.472], [1.255, 8.614, 23.618], [10.203, 5.139, 20.072], [2.405, 6.864, 23.195], [8.987, 3.611, 19.502], [6.19, 3.362, 21.798], [9.878, 1.6, 19.851], [2.02, 2.974, 17.859], [3.292, 3.179, 19.458], [0.941, 3.361, 21.798], [6.513, 5.11, 23.619], [1.375, 4.896, 17.415], [3.277, 9.037, 16.191], [7.926, 5.452, 19.065], [2.406, 3.361, 23.192], [9.072, 0.614, 17.683], [7.863, 8.299, 18.991], [0.934, 6.863, 21.805], [2.402, 8.409, 19.289], [0.932, 10.365, 21.804], [9.325, 6.916, 19.469], [2.402, 10.365, 23.195], [8.948, 8.614, 23.561], [6.772, 1.984, 16.42], [4.506, 7.456, 16.197], [3.698, 1.614, 23.567], [3.663, 3.36, 21.61], [6.183, 4.872, 18.28], [6.182, 6.864, 21.807], [1.261, 5.111, 23.618], [10.319, 8.614, 22.091], [5.074, 5.111, 22.094], [6.271, 7.722, 15.015], [7.15, 3.037, 18.938], [10.112, 8.759, 19.994], [8.904, 10.364, 21.604], [4.976, 5.148, 19.99], [4.66, 1.543, 19.94], [6.508, 8.613, 23.621], [2.079, 1.442, 19.713], [0.29, 6.879, 18.093], [1.255, 1.617, 23.62], [8.046, 10.332, 15.218], [0.218, 6.77, 14.667], [2.735, 6.843, 17.388], [3.701, 5.112, 23.563], [8.948, 1.608, 23.564], [4.892, 8.656, 19.848], [6.814, 0.078, 19.112], [1.482, 8.256, 17.557], [6.242, 8.881, 18.709], [2.461, 2.267, 12.016], [7.208, 4.902, 13.851], [2.65, 4.528, 16.011], [5.12, 10.394, 14.901], [7.316, 6.3, 14.969], [5.896, 9.079, 17.026], [0.826, 8.132, 15.91], [0.428, 3.137, 13.526], [10.167, 3.307, 15.021], [6.896, 5.103, 16.327], [4.965, 3.7, 14.984], [4.043, 0.918, 13.61], [3.033, 1.093, 15.09], [6.708, 3.595, 15.215], [6.58, 9.445, 15.415], [8.528, 1.298, 16.011], [4.754, 3.383, 18.033]]}, "structure_after_r2SCAN": {"cell_angstrom": [10.5, 10.5, 29.0], "elements": "Si O O Si Si Si Si O O Si Si O Si O O O O O O Si O O Si O O O O Si O Si O Si O O O O O O Si O O O Si O Si O Si Si O Si O Si Si O O Si O O O O O O O Si O Si O O O O O O O O O Hf Hf Hf O O O Hf O Hf O Hf O Hf Hf Hf O O O Hf O O Hf Hf O O Hf Hf O O O Hf O O Hf O O Hf O O O O O Hf Hf O O Hf O O Hf O O Hf Hf O O O O O O O O O O O Hf O O O O O Ge Al O O O O Al O O O Al O O Al O Al Al Ge O", "tags": "000110000011010101110110011001011111011101001111100011011110010010101010121212222212222122112112112121211122111211212122112212222111211211211122111111111111111111111", "positions_angstrom": [[0.76, 0.581, 6.072], [4.452, 4.374, 8.238], [8.65, 3.185, 6.961], [3.528, 4.864, 14.619], [10.093, 5.023, 10.564], [4.683, 7.5, 6.772], [5.706, 1.906, 6.165], [0.191, 9.733, 6.779], [2.17, 0.05, 5.42], [8.631, 1.666, 6.372], [6.351, 7.664, 10.75], [4.758, 7.584, 10.547], [9.533, 9.768, 7.922], [4.014, 6.427, 14.624], [4.379, 6.017, 6.159], [0.916, 4.282, 11.154], [1.183, 1.844, 6.998], [0.945, 0.722, 10.916], [8.917, 5.0, 11.711], [5.485, 2.804, 11.417], [5.341, 3.475, 5.9], [5.969, 10.208, 9.232], [7.363, 5.16, 12.13], [3.704, 10.429, 7.675], [3.813, 7.754, 8.127], [3.28, 10.533, 12.298], [-0.026, 6.582, 10.312], [9.352, 4.511, 7.565], [2.787, 3.875, 6.261], [1.598, 3.648, 12.497], [4.206, 8.718, 5.781], [3.613, 0.337, 15.851], [10.434, 9.74, 9.208], [6.542, 4.021, 11.391], [9.926, 3.861, 17.746], [10.207, 2.04, 15.839], [7.197, 1.58, 5.622], [6.806, 9.141, 11.286], [3.371, 4.184, 9.407], [6.806, 6.659, 11.929], [8.646, 0.603, 7.615], [4.236, 3.427, 10.549], [1.56, 3.396, 7.209], [2.054, 3.38, 8.754], [3.429, 7.28, 9.675], [2.737, 4.559, 13.223], [0.808, 7.62, 11.263], [2.548, 0.927, 11.178], [2.168, 8.027, 10.422], [7.62, 7.162, 7.92], [9.89, 1.242, 5.379], [4.726, 0.668, 8.705], [6.968, 0.074, 10.503], [8.262, 3.108, 14.805], [8.622, 8.436, 7.917], [10.166, 10.249, 10.689], [7.126, 7.034, 9.457], [3.606, 1.006, 9.892], [5.062, 2.306, 12.871], [9.582, 4.357, 9.161], [0.354, 4.46, 6.93], [10.383, 8.937, 11.608], [4.675, 0.869, 5.445], [4.265, 4.461, 6.614], [8.614, 0.313, 10.65], [3.661, 10.243, 6.05], [2.998, 5.712, 9.801], [8.454, 5.859, 7.336], [0.956, 6.97, 12.744], [5.608, 1.663, 7.782], [6.334, 1.524, 10.847], [6.298, 7.531, 7.033], [2.228, 5.409, 19.097], [6.262, 1.966, 23.422], [3.918, 0.832, 17.424], [4.824, 1.965, 21.896], [5.653, 1.983, 18.023], [10.08, 5.46, 21.892], [5.936, 10.714, 21.609], [8.707, 5.459, 23.36], [3.411, 7.22, 21.417], [10.074, 1.964, 21.893], [1.183, 10.444, 17.722], [4.822, 8.966, 21.902], [3.409, 10.718, 21.414], [7.41, 10.713, 22.994], [8.669, 3.705, 21.409], [3.415, 7.062, 19.192], [7.412, 7.213, 22.994], [7.413, 3.71, 22.992], [8.621, 7.225, 14.398], [4.973, 6.989, 17.774], [3.451, 8.97, 23.374], [0.373, 1.884, 17.837], [-0.122, 5.229, 15.474], [8.662, 7.215, 21.41], [2.944, 10.652, 19.25], [8.552, 10.553, 19.296], [1.01, 8.965, 23.421], [9.983, 5.486, 19.872], [2.16, 7.215, 22.999], [8.766, 3.956, 19.3], [5.945, 3.713, 21.601], [9.657, 1.935, 19.674], [1.809, 3.318, 17.672], [3.077, 3.52, 19.263], [0.696, 3.712, 21.601], [6.268, 5.461, 23.422], [1.163, 5.223, 17.222], [3.04, 9.33, 16.071], [7.717, 5.786, 18.863], [2.161, 3.712, 22.995], [8.87, 0.927, 17.518], [7.631, 8.634, 18.833], [0.689, 7.214, 21.608], [2.196, 8.737, 19.086], [0.687, 10.716, 21.608], [9.114, 7.257, 19.257], [2.157, 10.716, 22.998], [8.703, 8.965, 23.364], [6.612, 2.251, 16.266], [4.314, 7.758, 15.998], [3.452, 1.965, 23.37], [3.418, 3.711, 21.413], [5.972, 5.2, 18.093], [5.937, 7.216, 21.611], [1.016, 5.462, 23.421], [10.074, 8.965, 21.894], [4.829, 5.462, 21.897], [6.093, 8.0, 14.845], [6.925, 3.372, 18.765], [9.888, 9.098, 19.807], [8.659, 10.715, 21.407], [4.75, 5.486, 19.802], [4.442, 1.889, 19.757], [6.263, 8.964, 23.424], [1.867, 1.774, 19.513], [0.075, 7.238, 17.883], [1.01, 1.968, 23.423], [7.863, 10.593, 15.044], [-0.009, 7.014, 14.478], [2.515, 7.154, 17.189], [3.456, 5.464, 23.366], [8.703, 1.96, 23.367], [4.671, 9.003, 19.657], [6.592, 0.415, 18.931], [1.292, 8.594, 17.302], [6.023, 9.231, 18.534], [2.45, 2.323, 12.069], [7.048, 5.045, 13.737], [2.432, 4.866, 15.813], [4.906, 10.649, 14.776], [7.087, 6.54, 14.748], [5.689, 9.361, 16.848], [0.614, 8.415, 15.668], [0.385, 3.322, 13.46], [10.009, 3.556, 14.875], [6.703, 5.38, 16.158], [4.788, 3.921, 14.921], [3.863, 1.207, 13.476], [2.835, 1.383, 14.938], [6.539, 3.814, 15.077], [6.389, 9.721, 15.243], [8.367, 1.553, 15.834], [4.536, 3.711, 17.849]]}, "run_times": ["melt and quench of 2 cells with the learned potential PET-MAD, 64 runs (165 atoms): 2,256 to 6,742 s each on 4 vCPUs (AMD EPYC, Intel Xeon).", "r²SCAN relaxation, 128 runs (165 atoms): 96 to 715 s each on 16 vCPUs (AMD EPYC, Intel Xeon).", "HSE06 single point, 4 runs (165 atoms): 383 to 537 s each on 16 vCPUs (AMD EPYC)."]}